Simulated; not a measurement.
{"formula": "La2In2Sn", "space_group": "Cmcm", "property": "relaxed structure and formation energy", "method": {"name": "r²SCAN", "program": "dft", "known_error": "On alloys and other crystals with few anions or none in our tests, it missed measured formation enthalpies by 0.05 eV per atom and volumes by 1.5% on average. Its competing phases and elements may have used any of our builds. Put on one zero, their energies agreed within 0.13 meV per atom in nine of ten, but about one magnetic run in fifty ended in another state."}, "notes": ["The values with spin–orbit coupling rest on a further run, with no atom moved and the spins started along c. All the others leave it out.", "The hull is built from a list of measured and predicted phases of these elements, in the same method. Most of those were relaxed by a learned potential and then loosely by DFT, which in a few left the potential's cell as it was.", "The states at the Fermi level are averaged over about 0.1 eV.", "A label such as La1 counts that element's sites, in the structure's order.", "The formation energy is relative to double hcp La, tetragonal In and grey Sn.", "Our list of phases has no other structure of this formula, so none was compared.", "r²SCAN puts grey tin, the reference for Sn, about 0.1 eV per atom too far below white tin, the metal (against the real difference in Mehl et al., arXiv:2010.07168). So a metal's formation energy can be about 0.1 eV too high for each Sn atom, as our fit to measured intermetallics also finds, with a wide scatter. That changes its energy above the hull only where elemental Sn is a competing phase."], "caution": "Some of these results are doubtful; see the notes after them.", "structure": {"cell": {"a": 4.507, "b": 28.83, "c": 4.763}, "sites": [["La", "4c", 0, 0.0737, 0.25], ["La", "4c", 0, 0.704, 0.25], ["In", "4c", 0, 0.3815, 0.25], ["In", "4c", 0, 0.4766, 0.25], ["Sn", "4c", 0, 0.8204, 0.25]], "relaxed_in": "r²SCAN", "before_relaxation": {"source": "a guess, made by putting other elements into a structure that a learned potential had relaxed, and scaling its cell", "space_group": "Cmcm", "cell": {"a": 4.613, "b": 28.592, "c": 4.774}, "sites": [["La", "4c", 0, 0.0709, 0.25], ["La", "4c", 0, 0.7023, 0.25], ["In", "4c", 0, 0.3854, 0.25], ["In", "4c", 0, 0.478, 0.25], ["Sn", "4c", 0, 0.827, 0.25]]}}, "values": {"formation_energy_eV_per_atom": -0.75, "energy_above_hull_meV_per_atom": 26, "cohesive_energy_eV_per_atom": 3.93, "band_gap_eV": 0.0, "states_at_fermi_level_per_eV_per_atom": 0.5, "unenhanced_sommerfeld_coefficient_mJ_per_K2_per_mol_of_atoms": 1.17, "density_g_per_cm3": 6.72, "volume_Å3_per_atom": 30.95, "magnetic_order": "ferromagnetic", "kind_of_order_is_decided_in_this_method": false, "net_moment_μB_per_formula_unit": 0.41, "formation_energy_with_spin_orbit_eV_per_atom": -0.757, "band_gap_with_spin_orbit_eV": 0.0, "states_at_fermi_level_with_spin_orbit_per_eV_per_atom": 0.5, "dimensions_of_bonding": 3, "is_polar": false, "nearest_neighbours_Å": {"In–In": 2.74, "In–Sn": 2.86, "La–Sn": 3.35, "La–In": 3.43}, "neighbours": {"La1": "10 In (4 at 3.52, 4 at 3.58 and 2 at 3.59 Å) and 2 Sn at 3.87 Å", "La2": "5 Sn (4 at 3.35 and 1 at 3.36 Å), 2 In at 3.43 Å and 4 La at 4.22 Å", "In1": "1 In at 2.74 Å, 2 Sn at 2.86 Å and 6 La (2 at 3.43 and 4 at 3.52 Å)", "In2": "3 In at 2.74 Å and 6 La (4 at 3.58 and 2 at 3.59 Å)", "Sn": "2 In at 2.86 Å (104° apart) and 7 La (4 at 3.35, 1 at 3.36 and 2 at 3.87 Å)"}, "lowest_mixture_of_other_formulas": [{"formula": "La6In5Sn5", "space_group": "Amm2", "share_of_atoms": 0.466, "formation_energy_eV_per_atom": -0.812, "structure_is_from": "our own calculations"}, {"formula": "La3In5", "space_group": "Cmcm", "share_of_atoms": 0.407, "formation_energy_eV_per_atom": -0.686, "structure_is_by_analogy": true}, {"formula": "La4Sn3", "space_group": "I-43d", "share_of_atoms": 0.127, "formation_energy_eV_per_atom": -0.931, "structure_is_by_analogy": true}], "energy_above_that_mixture_meV_per_atom": 26}, "notes_on_the_results": {"notes": ["DFT reaches this structure both by itself and after a learned potential has taken the relaxation's first steps. No distortion of lower symmetry was looked for, except any that an order of spins or orbitals brings, so the crystal may be unstable against one.", "The magnetic order is undecided, since a rougher run with opposed spins, which are slight within the atomic spheres, ended near or below parallel spins and wasn't followed up. DFT often gives a metal weak moments that the real one lacks, so this one's may not be real."]}, "run_times": {"relaxation_and_ground_state": ["The learned potential PET-MAD, first guess at the structure, which DFT may not use (10 atoms): 14 s on 4 vCPUs (AMD EPYC).", "r²SCAN single point, 13 runs (10 atoms): from 12 s (120 k-points, light settings) to 93 s (120 k-points, spin-polarised, light settings) on 4 vCPUs (AMD EPYC), summing to 5.9 min.", "r²SCAN single point, 15 runs: from 8 s (10 atoms, 432 k-points) to 32 s (20 atoms, 100 k-points, spin-polarised, light settings) on 16 vCPUs (AMD EPYC), summing to 5.3 min.", "r²SCAN relaxation, 6 runs (10 atoms): from 13 s (60 k-points, spin-polarised, 6 steps) to 30 s (120 k-points, spin-polarised, 5 steps) on 16 vCPUs (AMD EPYC), summing to 2.1 min.", "r²SCAN single point with band energies (10 atoms, 432 k-points, bands at 150 k-points, spin-polarised): 50 s on 16 vCPUs (AMD EPYC).", "r²SCAN single point with density of states (10 atoms, 100 k-points, 800-point k-mesh for the density of states, spin-polarised): 28 s on 16 vCPUs (AMD EPYC).", "r²SCAN+SOC single point with density of states (10 atoms, 100 k-points, 800-point k-mesh for the density of states): 76 s on 16 vCPUs (AMD EPYC).", "Together these used 3.1 vCPU-hours."]}}